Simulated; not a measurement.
{"formula": "MgAu2F8", "space_group": "P2_1/c", "property": "point defect", "of": {"defect": "F vacancy", "site": ["F", "4e", 0.4287, 0.6974, 0.2788]}, "method": {"name": "DD-RSH-CAM supercell at one k-point, with the atoms held where r²SCAN left them after a search in PBEsol, and corrected for its size", "program": "VASP 6.6.1, with our DFT code for the band gap and the permittivities, and pydefect 0.10.1 for the correction", "known_error": "Seven anion vacancies' levels were 0.2 eV from measured ones on average."}, "notes": ["The remaining notes are on the crystal's structure and ground state.", "In our tests on compounds of Rh, Ir, Pd, Pt or Au with oxygen or a halogen, the gap in r²SCAN was typically 30 to 50% narrower than HSE06's, which may itself be too wide.", "With spin–orbit coupling a gap in r²SCAN is usually too narrow, so it needn't be nearer the real one than the gap without."], "caution": "Some of these results are doubtful; see the notes after them.", "structure": {"cell": {"a": 5.494, "b": 5.543, "c": 10.694, "beta": 109.55}, "sites": [["Mg", "2a", 0, 0, 0], ["Au", "4e", 0.3715, 0.206, 0.3363], ["F", "4e", 0.0739, 0.0986, 0.19], ["F", "4e", 0.1671, 0.2109, 0.4553], ["F", "4e", 0.3251, 0.6866, 0.521], ["F", "4e", 0.4287, 0.6974, 0.2788]], "relaxed_in": "r²SCAN", "starting_structure": "a measured one from the Crystallography Open Database"}, "values": {"host_band_gap_eV": 7.74, "stable_charges": [1, 0, -1], "transition_levels": [{"charges": "+1/0", "above_valence_band_eV": 3.2, "below_conduction_band_eV": 4.54}, {"charges": "0/-1", "above_valence_band_eV": 6.6, "below_conduction_band_eV": 1.14}]}, "ground_state": {"method": "r²SCAN", "program": "our DFT code", "energy_above_hull_meV_per_atom": 0, "magnetic_order": "none"}, "notes_on_the_results": {"notes": ["Charges from +1 to −1 were calculated, in a supercell of 88 atoms whose images lie 11.1 Å apart. There, at one mean-value k-point, away from Γ, VASP relaxed seven defect structures with PBEsol, and then, with r²SCAN, the best at each charge that the defect held. A relaxation stops, often at its first step in the second functional, once it is predicted to gain under 4 meV more in the first or 8 meV in the second, and that gain is counted. One that runs out of steps may have up to 50 meV left. The size correction (after Kumagai and Oba) uses a static permittivity of 3.8 to 4.9 by axis. Of three sites it is on the one that is lowest at a charge of +1, by 0.07 and 0.09 eV in PBEsol. Its other charges were started only there, and on another site its levels may differ. Of the four sites that F has, only three were calculated.", "VASP then ran DD-RSH-CAM on three of the defect's structures and on the perfect cell, with the atoms held. Those are the states that were stable in r²SCAN or might become so, and the hybrid hasn't tested any other charge. The valence-band top is the perfect cell's highest level, moved by r²SCAN's step from its k-point to the true top, and the gap of 7.7 eV is DD-RSH-CAM's by our DFT code. These values leave out spin–orbit coupling, which narrows the ground state's gap by 0.14 eV. DD-RSH-CAM's share of exact exchange falls from 100% at short range to 39% at long range, which is the inverse of the crystal's electronic permittivity, and is half way between at 0.3 Å. Where a band edge is made of d levels whose shell isn't full, DD-RSH-CAM's gap can be far too wide: by 1 to 3 eV in the monoxides from MnO to NiO (Liu et al., 2020, J. Phys.: Condens. Matter 32, 015502). In our tests it is 0.7 eV too wide in TiO₂, whose shell is empty, and in LiCoO₂, whose cobalt has no moment, it is 6.5 eV where HSE06 gives 4.2.", "As the Fermi level rises through the gap, the defect's charge goes from +1 to 0, then −1. (+1/0) lies 3.20 eV above the valence-band top and 4.54 eV below the conduction-band bottom. (0/−1) lies 6.60 eV above the valence-band top and 1.14 eV below the conduction-band bottom.", "Counting from the valence-band top, the study from r²SCAN's energies, in HSE06's gap of 4.2 eV, has (+1/0) at 1.40 eV; (0/−1) at 3.71 eV. That puts (+1/0) 2.78 eV and (0/−1) 0.47 eV below HSE06's conduction-band bottom.", "At a charge of +1, its nearest Au (at first 1.90 Å away) moves about 0.2 Å outwards. At a charge of 0, with one unpaired electron and 74% of the atoms' spin on one Au, its nearest Au (at first 1.90 Å away) moves about 0.1 Å inwards. At a charge of −1, its nearest Au (at first 1.90 Å away) moves about 0.15 Å inwards.", "At a charge of −1, DD-RSH-CAM leaves a force of 1.9 eV/Å, net of any in the perfect cell, on an atom, so that state might gain up to some tenths of an eV by relaxing.", "In the study in r²SCAN, the last electron at a charge of −1 is bound hardly more deeply, if at all, than one that traps itself in the perfect crystal, which gains 0.97 eV with its self-interaction avoided. So it may belong or pass to the host, and that charge may not be stable.", "The remaining notes are on the crystal's structure and ground state.", "Learned potentials relaxed some other structures of this formula and put them higher, and DFT didn't calculate them, so one may still be lower."]}, "run_times": {"this_property": ["Our DFT code, r²SCAN DFPT permittivity and Born charges with their ground state (22 atoms, 48 k-points, further k-points of its own for the field's response): 30 s on 16 vCPUs (AMD EPYC).", "Our DFT code, RPA@r²SCAN dielectric matrix at one q-point with its ground state (22 atoms, 2 k-points, 1,280 empty bands, 150 eV screening cutoff): 31 s on 16 vCPUs (AMD EPYC).", "Our DFT code, DD-RSH-CAM single point (22 atoms, 36 k-points): 2.2 min on 16 vCPUs (AMD EPYC).", "Our DFT code, DD-RSH-CAM's screened stand-in single point with band energies (22 atoms, 36 k-points, bands at 4 k-points): 3.2 min on 16 vCPUs (AMD EPYC).", "Our DFT code, r²SCAN single point (22 atoms, 36 k-points): 12 s on 4 vCPUs (AMD EPYC).", "Our DFT code, HSE06 single point with band energies (22 atoms, 36 k-points, bands at 4 k-points): 2.1 min on 16 vCPUs (AMD EPYC).", "Our DFT code, r²SCAN single point with band energies (22 atoms, 72 k-points, bands at 4 k-points): 19 s on 4 vCPUs (AMD EPYC).", "Our DFT code, r²SCAN DFPT Γ-point phonons, permittivity and Born charges with their ground state (22 atoms, 48 k-points, further k-points of its own for the field's response): 86 s on 16 vCPUs (AMD EPYC).", "pydefect, finite-size charge corrections, 8 runs: 2 to 5 s each on 4 vCPUs, summing to 21 s.", "Its runs, timed or not, include those on the perfect crystal, and the semilocal search for the defect's structures."]}}